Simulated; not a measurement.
{"formula": "Cr2N", "space_group": "Pbcn", "property": "relaxed structure and formation energy", "method": {"name": "r²SCAN", "program": "dft", "known_error": "On magnetic metals in our tests, it missed measured formation enthalpies by 0.08 eV per atom and volumes by 2% on average. Its competing phases and elements may have used any of our builds. Put on one zero, their energies agreed within 0.13 meV per atom in nine of ten, but about one magnetic run in fifty ended in another state."}, "notes": ["A learned potential took the relaxation's first steps, and DFT finished it. No distortion of lower symmetry was looked for, except any that an order of spins or orbitals brings, so the crystal may be unstable against one.", "The hull is built from a list of measured and predicted phases of these elements, in the same method. Most of those were relaxed by a learned potential and then loosely by DFT, which in a few left the potential's cell as it was.", "In our tests the cohesive energies of 22 transition metals missed by 0.4 eV per atom on average, and a compound carries its elements' errors in proportion.", "The states at the Fermi level are averaged over about 0.1 eV.", "The formation energy is relative to antiferromagnetic bcc Cr and N₂ molecules.", "r²SCAN can give a metal moments that are too large, or that the real one lacks, and can choose the wrong order.", "r²SCAN puts the magnetic metals Cr, Fe and Co too low in energy beside many of their compounds, so this crystal's energy above the hull may be too high."], "caution": "Some of these results are doubtful; see the notes after them.", "values": {"formation_energy_eV_per_atom": -0.448, "energy_above_hull_meV_per_atom": 127, "cohesive_energy_eV_per_atom": 4.37, "band_gap_eV": 0.0, "states_at_fermi_level_per_eV_per_atom": 0.15, "unenhanced_sommerfeld_coefficient_mJ_per_K2_per_mol_of_atoms": 0.34, "density_g_per_cm3": 6.26, "volume_Å3_per_atom": 10.43, "magnetic_order": "antiferromagnetic", "kind_of_order_is_decided_in_this_method": true, "net_moment_μB_per_formula_unit": 0.0, "dimensions_of_bonding": 3, "is_polar": false, "nearest_neighbours_Å": {"Cr–N": 1.97}, "neighbours": {"Cr": "3 N (1 at 1.97, 1 at 1.99 and 1 at 2.02 Å) and 12 Cr at 2.68 to 2.91 Å", "N": "6 Cr (2 at 1.97, 2 at 1.99 and 2 at 2.02 Å) [NCr₆ octahedron]"}, "lowest_mixture_of_other_formulas": [{"formula": "CrN", "space_group": "Fm-3m", "share_of_atoms": 0.667, "formation_energy_eV_per_atom": -0.862, "structure_is_from": "the Materials Project"}, {"formula": "Cr", "share_of_atoms": 0.333}], "energy_above_that_mixture_meV_per_atom": 127}, "measured": ["Measured on Cr2N (P-31m): band gap 0 eV (metallic, no gap).", "Measured on Cr2N (hexagonal, P-31m): cohesive energy 4.78 eV per atom (atomization enthalpy at 298 K, thermochemical cycle).", "Measured on Cr2N (hexagonal, P-31m): density 6.51 g/cm³ (theoretical density).", "Measured on Cr2N (P-31m): formation enthalpy -0.3963 eV/atom (298 K).", "Measured on Cr2N (P-31m): formation enthalpy -129 kJ/mol.", "Measured on Cr2N (P-31m): formation enthalpy -125.52 kJ/mol, or -0.43364 eV/atom (single crystal, 298.15 K, adopted from combustion calorimetry and nitrogen equilibrium pressures).", "Measured on Cr2N (P-31m): volume 9.97 Å³/atom (diffraction)."], "structure": {"cell": {"a": 4.529, "b": 5.608, "c": 4.928}, "sites": [["Cr", "8d", 0.2396, 0.1234, 0.0763], ["N", "4c", 0, 0.3738, 0.25]], "relaxed_in": "r²SCAN", "before_relaxation": {"source": "a calculated one from the Alexandria database", "space_group": "Pbcn", "cell": {"a": 4.428, "b": 5.528, "c": 4.735}, "sites": [["Cr", "8d", 0.2445, 0.1248, 0.0851], ["N", "4c", 0, 0.373, 0.25]]}}, "notes_on_the_results": {"notes": ["Through its 3 N, Cr shares an edge with 1 Cr, and corners with 13 Cr (Cr–N–Cr 89 to 179°).", "Another structure of this formula, a measured one (COD 4311894) in space group P-31m, lies 11 meV per atom above the crystal.", "It has no gap, as the valence and conduction bands overlap, by at least 0.41 eV.", "Its bands, in r²SCAN, touch or overlap only slightly, and that functional can close a real gap."]}, "run_times": {"relaxation_and_ground_state": ["The learned potential PET-OMat, first guess at the structure, which DFT may not use (12 atoms): 10 s on 4 vCPUs (AMD EPYC).", "r²SCAN single point, 7 runs (12 atoms): from 8 s (72 k-points, spin-polarised) to 27 s (360 k-points, spin-polarised, light settings) on 4 vCPUs (AMD EPYC), summing to 2.0 min.", "r²SCAN single point, 22 runs (spin-polarised): from 7 s to 27 s (both of those: 12 atoms, 360 k-points, light settings) on 16 vCPUs, summing to 4.5 min.", "r²SCAN relaxation, 7 runs (12 atoms, spin-polarised): from 14 s (300 k-points, 9 steps) to 34 s (336 k-points, 8 steps) on 16 vCPUs, summing to 2.9 min.", "r²SCAN single point (12 atoms, 360 k-points, spin-polarised, light settings): 1.7 min on 4 vCPUs (AMD EPYC).", "r²SCAN single point, 20 runs (12 atoms, 360 k-points, spin-polarised, light settings): 2.3 to 6.6 min each on 16 vCPUs, summing to 88 min.", "r²SCAN single point with band energies, 4 runs (12 atoms, 672 k-points, spin-polarised): from 19 s (bands at 11 k-points) to 43 s (bands at 458 k-points) on 16 vCPUs (AMD EPYC), summing to 2.4 min.", "Together these used 26 vCPU-hours."]}}